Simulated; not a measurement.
{"formula": "BaAg6F12", "space_group": "R-3m", "property": "orbital make-up of the electronic states", "method": {"name": "r²SCAN, with Löwdin's projections of the states", "program": "our DFT code", "known_error": "In our tests on 61 crystals, our DFT code and VASP agreed within 0.05 eV on a centre and 1 point on a share nine times in ten, but another choice of orbitals often changes a share by 10 to 60% of itself, and typically moves a centre by 0.1 eV, or by 0.3 for an early metal's d and 0.7 for a metal's p."}, "notes": ["Our DFT code projects the states on free atoms' orbitals, made orthogonal by Löwdin's method, and our own script averages over energy, so counts and shares are approximate.", "A shell's centre is the mean energy of the middle 80% of its filled states, over all its element's atoms, and its marks are the means around their 10% and 90% points. Its count includes its share of the bonds, so a formally empty shell has one too.", "What a shell has below the lowest energy that is counted, as in the 2s bands of N, O and F, is left out, so its count can be short.", "Energies are from the valence-band top, and states are counted down to −12 eV, or −17 for Ba 5p. A shell may have gaps between its marks, so its centre is a mean and needn't be a level. Weight in a distant band can pull a mark far out, and the centre too.", "The shares of the highest filled and the lowest empty state are means over any states that are degenerate with them. Those within 0.3 eV can differ, since a flatter band nearby can outweigh that state.", "The rest of the states lies in shells that aren't named, such as most elements' outer s, or in no orbital, as between the atoms. Most metals' empty p shells aren't projected on, so their neighbours' counts and shares take in part of that weight.", "The empty d shell of Ba is projected on for the shares, and not for the counts.", "The d shell of Ba is wide enough to take in part of the neighbours' states, so its weight in the filled states can be too high.", "These states are calculated without spin–orbit coupling, which would split Ba 5p.", "The remaining notes are on the crystal's structure and ground state.", "r²SCAN can choose the wrong magnetic order, or give one to a crystal that really has none."], "caution": "The crystal's structure or ground state is in some doubt; see the notes after the results.", "structure": {"cell": {"a": 11.187, "c": 7.666}, "sites": [["Ag", "18h", 0.1249, 0.8751, 0.6556], ["Ba", "3a", 0, 0, 0], ["F", "18f", 0.2468, 0, 0], ["F", "18h", 0.0824, 0.9176, 0.3244]], "relaxed_in": "r²SCAN", "starting_structure": "a calculated one from the Alexandria database"}, "values": {"filled_shells": {"Ag 4d": {"electrons_per_atom": 9.5, "centre_eV": -2.45, "lower_mark_eV": -5.0, "upper_mark_eV": -1.1}, "Ba 5p": {"electrons_per_atom": 6.0, "centre_eV": -10.91, "lower_mark_eV": -11.0, "upper_mark_eV": -9.9}, "F 2p": {"electrons_per_atom": 5.7, "centre_eV": -3.8, "lower_mark_eV": -5.7, "upper_mark_eV": -1.6}}, "shares_within_0.3_eV_of_the_valence_band_top_percent": {"Ag 4d": 60, "F 2p": 36, "the rest": 4}, "shares_within_0.3_eV_of_the_conduction_band_bottom_percent": {"Ag 4d": 59, "F 2p": 39, "the rest": 2}, "shares_of_the_highest_filled_state_percent": {"Ag 4d": 58, "F 2p": 39, "the rest": 3}, "shares_of_the_lowest_empty_state_percent": {"Ag 4d": 60, "F 2p": 38, "the rest": 2}}, "ground_state": {"method": "r²SCAN", "program": "our DFT code", "energy_above_hull_meV_per_atom": 16, "magnetic_order": "antiferromagnetic"}, "notes_on_the_results": {"notes": ["The highest energy at which Ba 5p holds most of the states is −10.86 eV, and the next band begins 4.60 eV above that.", "The remaining notes are on the crystal's structure and ground state.", "In r²SCAN, a gap as narrow as this crystal's is often half the real one, or less."]}, "run_times": {"this_property": ["Our DFT code, r²SCAN single point with density of states, 2 runs (19 atoms, 5×5×5 k-mesh, 9×9×9 k-mesh for the density of states, spin-polarised): 3.1 to 3.6 min each on 16 vCPUs (AMD EPYC).", "Of these, the runs added for the analysis of the shells (methods run: r²SCAN) used 50 vCPU-minutes.", "Of these, the runs added for the analysis of the band edges (methods run: r²SCAN) used 57 vCPU-minutes.", "A calculation may also rest on runs that weren't added for it."]}}